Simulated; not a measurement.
{"formula": "TlMnCl3", "space_group": "Pm-3m", "property": "the elastic constants, and the bulk, shear and Young's moduli", "method": {"name": "small strains, starting from the crystal as relaxed in AM05", "program": "VASP 6.6.1", "run_in": "AM05", "as_run": ["VASP strained the relaxed crystal, in AM05."], "in_general": "The cell is strained slightly along each independent direction, its atoms are relaxed, and the elastic constants are read from the stresses, in the ground state's own method and magnetic order. The moduli are Hill's means for a dense polycrystal at 0 K. They say how a perfect crystal gives at first, and nothing of when it yields or breaks. Our DFT code, VASP or ABINIT gives the forces and stresses, and our own scripts fit the constants to them. Outside our DFT code they also relax the atoms, and they correct VASP's stress for its cutoff."}, "notes": ["VASP strained the relaxed crystal, in AM05."], "structure": {"cell": {"a": 4.96}, "sites": [["Tl", "1a", 0, 0, 0], ["Mn", "1b", 0.5, 0.5, 0.5], ["Cl", "3c", 0, 0.5, 0.5]], "relaxed_in": "AM05", "starting_structure": "a calculated one from the Materials Project"}, "values": {"bulk_modulus_in_GPa": 36, "shear_modulus_in_GPa": 17, "Young's_modulus_in_GPa": 44}, "notes_on_the_results": {"notes": ["Elastic constants in GPa (atoms relaxed under strains of about 1%): C₁₁ = 60.0, C₁₂ = 23.6, C₄₄ = 16.5.", "A polycrystal, by Hill's mean: bulk modulus 35.7 GPa, shear modulus 17.1 GPa, Young's modulus 44.3 GPa, Poisson's ratio 0.29."]}, "run_times": {"this_calculation": ["The learned potential PET-OMat, finite-difference Hessian to precondition DFT's relaxation, 3 runs (10 atoms): 1 s each on 4 vCPUs (AMD EPYC), summing to 3 s.", "VASP, AM05 relaxation in a fixed cell for the elastic constants, 3 runs (10 atoms, 4×4×4 k-mesh, spin-polarised, 1 step): 47 s to 2.3 min each on 16 vCPUs, summing to 5.3 min.", "Together these used 86 vCPU-minutes."]}}